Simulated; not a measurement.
{"formula": "Ba4Ta2O9", "space_group": "P6_3/m", "property": "point defect", "of": {"defect": "Mo on Ta's site"}, "method": {"name": "HSE06 supercell at one k-point, with the atoms held where r²SCAN left them after a search in PBEsol, and corrected for its size", "program": "VASP 6.6.1, with our DFT code for the band gap and the permittivities, and pydefect 0.10.1 for the correction", "known_error": "Twenty donors' levels were 0.13 eV from measured ones on average, but the eight deeper than 0.1 eV were 0.3 off and the worst 1.2."}, "notes": ["Charges from +1 to −3 were calculated, in a supercell of 90 atoms whose images lie 10.6 Å apart. There, at one mean-value k-point, away from Γ, VASP relaxed 21 defect structures with PBEsol, and then, with r²SCAN, the best at each charge that the defect held. A relaxation stops, often at its first step in the second functional, once it is predicted to gain under 4 meV more in the first or 8 meV in the second, and that gain is counted. One that runs out of steps may have up to 50 meV left. The size correction (after Kumagai and Oba) uses a static permittivity of 13.6 to 18.7 by axis.", "Where Mo has a partly filled d or f shell, its levels are less sure, since its structures and spins come from semilocal functionals, and a hybrid too can misplace such a shell.", "Each charge's spin was chosen at a k-point that splits degenerate levels, and in PBEsol unless another came close there, so a higher one may be the true one. Only the nearest neighbours are listed, so longer bonds may be left out.", "In such a compound of Ta, HSE06's gap may be too wide as well as too narrow, and the levels' depths err with it.", "The remaining notes are on the crystal's structure and ground state.", "In a wide-gap oxide of Ti, V, Nb, Ta, Mo or W, the gap in r²SCAN is typically 0 to 15% below the measured edge of absorption, by our tests."], "values": {"host_band_gap_eV": 5.59, "stable_charges": [1, 0, -1, -2], "transition_levels": [{"charges": "+1/0", "above_valence_band_eV": 3.33, "below_conduction_band_eV": 2.26}, {"charges": "0/-1", "above_valence_band_eV": 4.27, "below_conduction_band_eV": 1.32}, {"charges": "-1/-2", "above_valence_band_eV": 4.78, "below_conduction_band_eV": 0.81}]}, "structure": {"cell": {"a": 6.095, "c": 16.528}, "sites": [["Ba", "2a", 0, 0, 0.25], ["Ba", "2b", 0, 0, 0], ["Ba", "4f", "1/3", "2/3", 0.1336], ["Ta", "4f", "1/3", "2/3", 0.6596], ["O", "6h", 0.4738, 0.046, 0.25], ["O", "12i", 0.1089, 0.3562, 0.6084]], "relaxed_in": "r²SCAN", "starting_structure": "a calculated one from the Materials Project"}, "ground_state": {"method": "r²SCAN", "program": "our DFT code", "energy_above_hull_meV_per_atom": 0, "magnetic_order": "none"}, "notes_on_the_results": {"notes": ["VASP then ran HSE06 on five of the defect's structures and on the perfect cell, with the atoms held. Those are the states that were stable in r²SCAN or might become so, with any other spin that lay lowest in PBEsol but that neither of the two could hold, and the hybrid hasn't tested any other charge. The valence-band top is the perfect cell's highest level, moved by r²SCAN's step from its k-point to the true top, and the gap of 5.6 eV is HSE06's by our DFT code. These values leave out spin–orbit coupling, which hardly changes the ground state's gap.", "As the Fermi level rises through the gap, the defect's charge goes from +1 to 0, then −1, then −2. (+1/0) lies 3.33 eV above the valence-band top and 2.26 eV below the conduction-band bottom. (0/−1) lies 4.27 eV above the valence-band top and 1.32 eV below the conduction-band bottom. (−1/−2) lies 4.78 eV above the valence-band top and 0.81 eV below the conduction-band bottom.", "Counting from the valence-band top, the study from r²SCAN's energies, in the same gap, has (+1/0) at 3.49 eV; (0/−1) at 4.32 eV; (−1/−2) at 4.75 eV; (−2/−3) at 5.56 eV.", "At a charge of +1, it has 6 O at 1.80 to 2.11 Å, where Ta had 6 O at 1.89 to 2.15 Å. At a charge of 0, with one unpaired electron and 85% of the atoms' spin on one Mo, it has 6 O at 1.83 to 2.16 Å, where Ta had 6 O at 1.89 to 2.15 Å. At a charge of −1, with two unpaired electrons and 85% of the atoms' spin on one Mo, it has 6 O at 1.92 to 2.18 Å, where Ta had 6 O at 1.89 to 2.15 Å. At a charge of −2, with three unpaired electrons and 85% of the atoms' spin on one Mo, it has 6 O at 2.02 to 2.19 Å, where Ta had 6 O at 1.89 to 2.15 Å.", "The remaining notes are on the crystal's structure and ground state.", "The crystal's relaxation began in space group P2_1/c with 60 atoms in the primitive cell, and ended within 0.03 Å of the higher symmetry of space group P6_3/m."]}, "run_times": {"this_property": ["Our DFT code, HSE06 single point with band energies (30 atoms, 18 k-points, bands at 1 k-point): 2.2 min on 16 vCPUs (AMD EPYC).", "Our DFT code, r²SCAN single point with band energies (30 atoms, 50 k-points, bands at 4 k-points): 20 s on 4 vCPUs (AMD EPYC).", "Our DFT code, r²SCAN DFPT Γ-point phonons, permittivity and Born charges with their ground state (30 atoms, 32 k-points, further k-points of its own for the field's response): 2.1 min on 16 vCPUs (AMD EPYC).", "pydefect, finite-size charge corrections, 28 runs: 2 to 3 s each on 4 vCPUs (AMD EPYC), summing to 80 s.", "Its runs, timed or not, include those on the perfect crystal, and the semilocal search for the defect's structures."]}}